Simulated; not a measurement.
{"series": "Responses to fields and strains: Fluorite oxides with 2 Tm on cation sites and 1 anion vacancy, in a cell of 32 formula units, stress-free", "what_changes": "the host", "about": "These values are gathered from the members' own records, and the series may have further members that aren't given here. A pair of members is compared in the methods that have both. The methods disagree on it if two put it in opposite orders, each by more than any stated margin, and it's otherwise too close to tell if one is within that margin. Signs are counted likewise. A percentage is null where the mean size is within the margin. Agreement between methods doesn't show that they're right.", "quantities": [{"quantity": "the polar phase's mean static permittivity", "methods_and_checks": ["DFT, for one domain at 0 K, from structures that the learned potential PET-MAD proposed. Each functional has its own relaxations. Against measurements, the static permittivity of stress-free cells in r²SCAN+rVV10 had errors of −31 to +145% (8 values) in HfO2 and its alloys and −11 to +27% (6 values) in ZrO2 and its alloys."], "members": [{"member": "Hf0.5Zr0.5O2", "r²SCAN+rVV10": 22.7, "r²SCAN": 23.4, "PBEsol": 24.0, "LDA": 22.7, "HSE06": 22.6}, {"member": "HfO2", "r²SCAN+rVV10": 20.8, "r²SCAN": 21.5, "PBEsol": 22.2, "LDA": 21.0, "HSE06": 20.8}, {"member": "ZrO2", "r²SCAN+rVV10": 25.1, "r²SCAN": 25.8, "PBEsol": 26.3, "LDA": 24.8, "HSE06": 24.9}], "agreement": {"margin": 0.2, "all methods": {"on_each_member's_sign": {"agree": 3, "disagree": 0}, "on_each_pair's_order": {"agree": 3, "disagree": 0}}, "r²SCAN against r²SCAN+rVV10": {"on_each_member's_sign": {"agree": 3, "disagree": 0}, "on_each_pair's_order": {"agree": 3, "disagree": 0}, "mean_difference": 0.7, "mean_absolute_difference_as_percent_of_the_mean_size": 3.1, "mean_absolute_difference_in_changes_between_members_as_percent_of_their_mean_size": 0.0}, "PBEsol against r²SCAN+rVV10": {"on_each_member's_sign": {"agree": 3, "disagree": 0}, "on_each_pair's_order": {"agree": 3, "disagree": 0}, "mean_difference": 1.3, "mean_absolute_difference_as_percent_of_the_mean_size": 5.7, "mean_absolute_difference_in_changes_between_members_as_percent_of_their_mean_size": 4.7}, "LDA against r²SCAN+rVV10": {"on_each_member's_sign": {"agree": 3, "disagree": 0}, "on_each_pair's_order": {"agree": 3, "disagree": 0}, "mean_difference": -0.0333, "mean_absolute_difference_as_percent_of_the_mean_size": 0.7, "mean_absolute_difference_in_changes_between_members_as_percent_of_their_mean_size": 11.6}, "HSE06 against r²SCAN+rVV10": {"on_each_member's_sign": {"agree": 3, "disagree": 0}, "on_each_pair's_order": {"agree": 3, "disagree": 0}, "mean_difference": -0.1, "mean_absolute_difference_as_percent_of_the_mean_size": 0.4, "mean_absolute_difference_in_changes_between_members_as_percent_of_their_mean_size": 4.7}}}, {"quantity": "the polar phase's e33, in C/m²", "methods_and_checks": ["DFT, for one domain at 0 K, from structures that the learned potential PET-MAD proposed. Each functional has its own relaxations. Signs are for an axis along the polarisation, as counted from the fluorite structure. This quantity wasn't checked against measurements in HfO2 or ZrO2."], "members": [{"member": "Hf0.5Zr0.5O2", "r²SCAN+rVV10": -1.39, "r²SCAN": -1.22, "PBEsol": -1.3, "LDA": -1.48, "HSE06": -1.17}, {"member": "HfO2", "r²SCAN+rVV10": -1.31, "r²SCAN": -1.18, "PBEsol": -1.24, "LDA": -1.37, "HSE06": -1.18}, {"member": "ZrO2", "r²SCAN+rVV10": -1.47, "r²SCAN": -1.27, "PBEsol": -1.36, "LDA": -1.59, "HSE06": -1.18}], "agreement": {"margin": 0.015, "all methods": {"on_each_member's_sign": {"agree": 3, "disagree": 0}, "on_each_pair's_order": {"agree": 0, "disagree": 0, "too_close_to_tell": 3}}, "r²SCAN against r²SCAN+rVV10": {"on_each_member's_sign": {"agree": 3, "disagree": 0}, "on_each_pair's_order": {"agree": 3, "disagree": 0}, "mean_difference": 0.167, "mean_absolute_difference_as_percent_of_the_mean_size": 12.0, "mean_absolute_difference_in_changes_between_members_as_percent_of_their_mean_size": 43.7}, "PBEsol against r²SCAN+rVV10": {"on_each_member's_sign": {"agree": 3, "disagree": 0}, "on_each_pair's_order": {"agree": 3, "disagree": 0}, "mean_difference": 0.09, "mean_absolute_difference_as_percent_of_the_mean_size": 6.5, "mean_absolute_difference_in_changes_between_members_as_percent_of_their_mean_size": 25.0}, "LDA against r²SCAN+rVV10": {"on_each_member's_sign": {"agree": 3, "disagree": 0}, "on_each_pair's_order": {"agree": 3, "disagree": 0}, "mean_difference": -0.09, "mean_absolute_difference_as_percent_of_the_mean_size": 6.5, "mean_absolute_difference_in_changes_between_members_as_percent_of_their_mean_size": 37.5}, "HSE06 against r²SCAN+rVV10": {"on_each_member's_sign": {"agree": 3, "disagree": 0}, "on_each_pair's_order": {"agree": 0, "disagree": 0, "too_close_to_tell": 3}, "mean_difference": 0.213, "mean_absolute_difference_as_percent_of_the_mean_size": 15.3, "mean_absolute_difference_in_changes_between_members_as_percent_of_their_mean_size": 100.0}}}, {"quantity": "the polar phase's d33 with its plane clamped, in pm/V", "methods_and_checks": ["DFT, for one domain at 0 K, from structures that the learned potential PET-MAD proposed. Each functional has its own relaxations. Signs are for an axis along the polarisation, as counted from the fluorite structure. This quantity wasn't checked against measurements in HfO2 or ZrO2."], "members": [{"member": "Hf0.5Zr0.5O2", "r²SCAN+rVV10": -3.66, "r²SCAN": -3.18, "PBEsol": -3.54, "LDA": -3.89, "HSE06": -2.97}, {"member": "HfO2", "r²SCAN+rVV10": -3.33, "r²SCAN": -2.99, "PBEsol": -3.28, "LDA": -3.49, "HSE06": -2.93}, {"member": "ZrO2", "r²SCAN+rVV10": -3.97, "r²SCAN": -3.39, "PBEsol": -3.79, "LDA": -4.26, "HSE06": -3.02}], "agreement": {"margin": 0.05, "all methods": {"on_each_member's_sign": {"agree": 3, "disagree": 0}, "on_each_pair's_order": {"agree": 1, "disagree": 0, "too_close_to_tell": 2}}, "r²SCAN against r²SCAN+rVV10": {"on_each_member's_sign": {"agree": 3, "disagree": 0}, "on_each_pair's_order": {"agree": 3, "disagree": 0}, "mean_difference": 0.467, "mean_absolute_difference_as_percent_of_the_mean_size": 12.8, "mean_absolute_difference_in_changes_between_members_as_percent_of_their_mean_size": 37.5}, "PBEsol against r²SCAN+rVV10": {"on_each_member's_sign": {"agree": 3, "disagree": 0}, "on_each_pair's_order": {"agree": 3, "disagree": 0}, "mean_difference": 0.117, "mean_absolute_difference_as_percent_of_the_mean_size": 3.2, "mean_absolute_difference_in_changes_between_members_as_percent_of_their_mean_size": 20.3}, "LDA against r²SCAN+rVV10": {"on_each_member's_sign": {"agree": 3, "disagree": 0}, "on_each_pair's_order": {"agree": 3, "disagree": 0}, "mean_difference": -0.227, "mean_absolute_difference_as_percent_of_the_mean_size": 6.2, "mean_absolute_difference_in_changes_between_members_as_percent_of_their_mean_size": 20.3}, "HSE06 against r²SCAN+rVV10": {"on_each_member's_sign": {"agree": 3, "disagree": 0}, "on_each_pair's_order": {"agree": 1, "disagree": 0, "too_close_to_tell": 2}, "mean_difference": 0.68, "mean_absolute_difference_as_percent_of_the_mean_size": 18.6, "mean_absolute_difference_in_changes_between_members_as_percent_of_their_mean_size": 85.9}}}, {"quantity": "the tetragonal phase's mean static permittivity", "methods_and_checks": ["DFT, for one domain at 0 K, from structures that the learned potential PET-MAD proposed. Each functional has its own relaxations. Against measurements, the static permittivity of stress-free cells in r²SCAN+rVV10 had errors of −31 to +145% (8 values) in HfO2 and its alloys and −11 to +27% (6 values) in ZrO2 and its alloys."], "members": [{"member": "Hf0.5Zr0.5O2", "r²SCAN+rVV10": 46.4, "r²SCAN": 58.9, "PBEsol": 49.2, "LDA": 38.6, "HSE06": 50.0}, {"member": "HfO2", "note": "In r²SCAN and HSE06 the tetragonal cell has distorted with the cell's own period, and only 53% of the Hf and Zr that could have eight bonds keep them. That can halve its permittivity. The other methods are in a less distorted form. The tetragonal phase's ions don't respond linearly to fields of ±1 MV/cm in r²SCAN+rVV10, so its linear values may hold only for much smaller ones.", "r²SCAN+rVV10": 57.1, "r²SCAN": 38.7, "PBEsol": 59.1, "LDA": 42.4, "HSE06": 35.9}, {"member": "ZrO2", "r²SCAN+rVV10": 40.8, "r²SCAN": 46.4, "PBEsol": 43.3, "LDA": 35.7, "HSE06": 43.4}], "agreement": {"margin": 0.4, "all methods": {"on_each_member's_sign": {"agree": 3, "disagree": 0}, "on_each_pair's_order": {"agree": 1, "disagree": 2}}, "r²SCAN against r²SCAN+rVV10": {"on_each_member's_sign": {"agree": 3, "disagree": 0}, "on_each_pair's_order": {"agree": 1, "disagree": 2}, "mean_difference": -0.1, "mean_absolute_difference_as_percent_of_the_mean_size": 25.3, "mean_absolute_difference_in_changes_between_members_as_percent_of_their_mean_size": 189.6}, "PBEsol against r²SCAN+rVV10": {"on_each_member's_sign": {"agree": 3, "disagree": 0}, "on_each_pair's_order": {"agree": 3, "disagree": 0}, "mean_difference": 2.43, "mean_absolute_difference_as_percent_of_the_mean_size": 5.1, "mean_absolute_difference_in_changes_between_members_as_percent_of_their_mean_size": 4.9}, "LDA against r²SCAN+rVV10": {"on_each_member's_sign": {"agree": 3, "disagree": 0}, "on_each_pair's_order": {"agree": 3, "disagree": 0}, "mean_difference": -9.2, "mean_absolute_difference_as_percent_of_the_mean_size": 19.1, "mean_absolute_difference_in_changes_between_members_as_percent_of_their_mean_size": 58.9}, "HSE06 against r²SCAN+rVV10": {"on_each_member's_sign": {"agree": 3, "disagree": 0}, "on_each_pair's_order": {"agree": 1, "disagree": 2}, "mean_difference": -5.0, "mean_absolute_difference_as_percent_of_the_mean_size": 19.0, "mean_absolute_difference_in_changes_between_members_as_percent_of_their_mean_size": 152.1}}}, {"quantity": "the monoclinic phase's mean static permittivity", "methods_and_checks": ["DFT, for one domain at 0 K, from structures that the learned potential PET-MAD proposed. Each functional has its own relaxations. Against measurements, the static permittivity of stress-free cells in r²SCAN+rVV10 had errors of −31 to +145% (8 values) in HfO2 and its alloys and −11 to +27% (6 values) in ZrO2 and its alloys."], "members": [{"member": "Hf0.5Zr0.5O2", "r²SCAN+rVV10": 18.0, "r²SCAN": 18.4, "PBEsol": 18.9, "LDA": 18.0, "HSE06": 17.8}, {"member": "HfO2", "r²SCAN+rVV10": 17.0, "r²SCAN": 17.4, "PBEsol": 18.0, "LDA": 17.2, "HSE06": 16.8}, {"member": "ZrO2", "r²SCAN+rVV10": 19.4, "r²SCAN": 19.8, "PBEsol": 20.3, "LDA": 19.1, "HSE06": 19.0}], "agreement": {"margin": 0.2, "all methods": {"on_each_member's_sign": {"agree": 3, "disagree": 0}, "on_each_pair's_order": {"agree": 3, "disagree": 0}}, "r²SCAN against r²SCAN+rVV10": {"on_each_member's_sign": {"agree": 3, "disagree": 0}, "on_each_pair's_order": {"agree": 3, "disagree": 0}, "mean_difference": 0.4, "mean_absolute_difference_as_percent_of_the_mean_size": 2.2, "mean_absolute_difference_in_changes_between_members_as_percent_of_their_mean_size": 0.0}, "PBEsol against r²SCAN+rVV10": {"on_each_member's_sign": {"agree": 3, "disagree": 0}, "on_each_pair's_order": {"agree": 3, "disagree": 0}, "mean_difference": 0.933, "mean_absolute_difference_as_percent_of_the_mean_size": 5.1, "mean_absolute_difference_in_changes_between_members_as_percent_of_their_mean_size": 4.2}, "LDA against r²SCAN+rVV10": {"on_each_member's_sign": {"agree": 3, "disagree": 0}, "on_each_pair's_order": {"agree": 3, "disagree": 0}, "mean_difference": -0.0333, "mean_absolute_difference_as_percent_of_the_mean_size": 0.9, "mean_absolute_difference_in_changes_between_members_as_percent_of_their_mean_size": 20.8}, "HSE06 against r²SCAN+rVV10": {"on_each_member's_sign": {"agree": 3, "disagree": 0}, "on_each_pair's_order": {"agree": 3, "disagree": 0}, "mean_difference": -0.267, "mean_absolute_difference_as_percent_of_the_mean_size": 1.5, "mean_absolute_difference_in_changes_between_members_as_percent_of_their_mean_size": 8.3}}}]}